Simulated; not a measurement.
{"formula": "MgHfZr", "space_group": "P4/nmm", "property": "orbital make-up of the electronic states", "method": {"name": "r²SCAN, with Löwdin's projections of the states", "program": "our DFT code", "known_error": "In our tests on 61 crystals, our DFT code and VASP agreed within 0.05 eV on a centre and 1 point on a share nine times in ten, but another choice of orbitals often changes a share by 10 to 60% of itself, and typically moves a centre by 0.1 eV, or by 0.3 for an early metal's d and 0.7 for a metal's p."}, "notes": ["Our DFT code projects the states on free atoms' orbitals, made orthogonal by Löwdin's method, and our own script averages over energy, so counts and shares are approximate.", "A shell's centre is the mean energy of the middle 80% of its filled states, over all its element's atoms, and its marks are the means around their 10% and 90% points. Its count includes its share of the bonds, so a formally empty shell has one too.", "Energies are from the Fermi level, and states are counted down to −17 eV. A shell may have gaps between its marks, so its centre is a mean and needn't be a level. Weight in a distant band can pull a mark far out, and the centre too.", "Densities of states are of both spins, and are converged to about 5%, except beside narrow peaks and in dips. Those at the Fermi level are averaged over about 0.1 eV, so beside a steep edge they take in its tail.", "The rest of the states lies in shells that aren't named, such as most elements' outer s, or in no orbital, as between the atoms. Most metals' empty p shells aren't projected on, so their neighbours' counts and shares take in part of that weight.", "These states are calculated without spin–orbit coupling, which would split Hf 5d."], "values": {"filled_shells": {"Hf 5d": {"electrons_per_atom": 3.0, "centre_eV": -1.53, "lower_mark_eV": -3.1, "upper_mark_eV": -0.3}, "Zr 4d": {"electrons_per_atom": 3.3, "centre_eV": -1.37, "lower_mark_eV": -2.9, "upper_mark_eV": -0.3}}, "states_at_the_fermi_level_per_eV_per_atom": 0.89, "mean_states_per_eV_per_atom_in_ranges_from_the_fermi_level": {"−1.5 to 0 eV": 0.96, "−0.3 to 0 eV": 1.0, "0 to 0.3 eV": 0.78, "0 to 1.5 eV": 0.94}, "shares_at_the_fermi_level_percent": {"Zr 4d": 40, "Hf 5d": 33, "the rest": 27}, "states_at_the_fermi_level_per_eV_per_atom_of_its_element": {"Hf 5d": 0.87, "Zr 4d": 1.07}}, "structure": {"origin_choice": 2, "cell": {"a": 3.171, "c": 13.486}, "sites": [["Mg", "2c", 0.25, 0.25, 0.0808], ["Hf", "2c", 0.25, 0.25, 0.4184], ["Zr", "2c", 0.25, 0.25, 0.7472]], "relaxed_in": "r²SCAN", "starting_structure": "a calculated one from the Alexandria database"}, "ground_state": {"method": "r²SCAN", "program": "our DFT code", "energy_above_hull_meV_per_atom": 22, "magnetic_order": "none"}, "notes_on_the_results": {"notes": ["Within 1.5 eV of the Fermi level the density of states, per eV and atom and averaged over about 0.1 eV, is highest (1.14) at +1.40 eV. Within 1.5 eV of the Fermi level it is lowest (0.70) at +0.20 eV."]}, "run_times": {"this_property": ["Our DFT code, r²SCAN single point with density of states (6 atoms, 363 k-points, 2,205-point k-mesh for the density of states): 30 s on 4 vCPUs (AMD EPYC)."]}}